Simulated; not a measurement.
{"formula": "AgAuCl4", "space_group": "C2/c", "property": "point defect", "of": {"defect": "Cl vacancy", "site": ["Cl", "8f", 0.1404, 0.3197, 0.6502]}, "method": {"name": "DD-RSH-CAM supercell at one k-point, with the atoms held where r²SCAN+rVV10 left them after a search in PBEsol, and corrected for its size", "program": "VASP 6.6.1, with our DFT code for the band gap and the permittivities, and pydefect 0.10.1 for the correction", "known_error": "Seven anion vacancies' levels were 0.2 eV from measured ones on average."}, "notes": ["The remaining notes are on the crystal's structure and ground state.", "r²SCAN+rVV10 puts Cu's and Ag's filled d levels too high, so such a compound's gap is typically 1 to 2 eV too narrow, and can close."], "caution": "Some of these results are doubtful; see the notes after them.", "structure": {"cell": {"a": 12.405, "b": 4.024, "c": 13.041, "beta": 117.84}, "sites": [["Ag", "4e", 0, 0.4836, 0.25], ["Au", "4a", 0, 0, 0], ["Cl", "8f", 0.1206, 0.016, 0.4087], ["Cl", "8f", 0.1404, 0.3197, 0.6502]], "relaxed_in": "r²SCAN+rVV10", "starting_structure": "a measured one from the Crystallography Open Database"}, "values": {"host_band_gap_eV": 2.89, "stable_charges": [1, 0, -1], "further_charges_may_be_stable": true, "transition_levels": [{"charges": "+1/0", "above_valence_band_eV": 0.39, "below_conduction_band_eV": 2.5}, {"charges": "0/-1", "above_valence_band_eV": 2.5, "below_conduction_band_eV": 0.39}]}, "ground_state": {"method": "r²SCAN+rVV10", "program": "our DFT code", "energy_above_hull_meV_per_atom": 0, "magnetic_order": "none"}, "notes_on_the_results": {"notes": ["Charges from +1 to −1 were calculated, in a supercell of 60 atoms whose images lie 11.8 Å apart. There, at one mean-value k-point, away from Γ, VASP relaxed eight defect structures with PBEsol, and then, with r²SCAN+rVV10, the best at each charge that the defect held. A relaxation stops, often at its first step in the second functional, once it is predicted to gain under 4 meV more in the first or 8 meV in the second, and that gain is counted. One that runs out of steps may have up to 50 meV left. The size correction (after Kumagai and Oba) uses a static permittivity of 5.8 to 8.4 by axis. Of two sites it is on the one that is lowest at a charge of +1, by 0.06 eV in PBEsol. Its other charges were started only there, and on another site its levels may differ.", "VASP then ran DD-RSH-CAM on three of the defect's structures and on the perfect cell, with the atoms held. Those are the states that were stable in r²SCAN or might become so, and the hybrid hasn't tested any other charge. The valence-band top is the perfect cell's highest level, moved by r²SCAN's step from its k-point to the true top, and the gap of 2.9 eV is DD-RSH-CAM's by our DFT code. These values leave out spin–orbit coupling, which widens the ground state's gap by 0.03 eV. DD-RSH-CAM's share of exact exchange falls from 100% at short range to 21% at long range, which is the inverse of the crystal's electronic permittivity, and is half way between at 0.4 Å. Where a band edge is made of d levels whose shell isn't full, DD-RSH-CAM's gap can be far too wide: by 1 to 3 eV in the monoxides from MnO to NiO (Liu et al., 2020, J. Phys.: Condens. Matter 32, 015502). In our tests it is 0.7 eV too wide in TiO₂, whose shell is empty, and in LiCoO₂, whose cobalt has no moment, it is 6.5 eV where HSE06 gives 4.2.", "As the Fermi level rises through the gap, the defect's charge seems to go from +1 to 0, then −1. (+1/0) lies 0.39 eV above the valence-band top and 2.50 eV below the conduction-band bottom. (0/−1) lies 2.50 eV above the valence-band top and 0.39 eV below the conduction-band bottom.", "Counting from the valence-band top, the study from r²SCAN+rVV10's energies, in HSE06's gap of 1.8 eV, has (+1/0) at 0.42 eV; (0/−1) at 1.53 eV. That puts (+1/0) 1.35 eV and (0/−1) 0.24 eV below HSE06's conduction-band bottom.", "At a charge of +1, its nearest Au (at first 2.31 Å away) moves about 0.25 Å outwards, and its nearest Ag (at first 2.73 Å away) moves about 0.15 Å outwards. At a charge of 0, with one unpaired electron and 82% of the atoms' spin on one Au and one Cl, its nearest Au (at first 2.31 Å away) moves about 0.05 Å outwards, and its nearest Ag (at first 2.73 Å away) moves about 0.25 Å outwards. At a charge of −1, its nearest Au (at first 2.31 Å away) moves about 0.35 Å inwards, and its nearest Ag (at first 2.73 Å away) moves about 0.3 Å outwards.", "The study in r²SCAN has these doubts, which the hybrid hasn't tested. A separate search, for the crystal's doping limits, found this defect lower, with a formation energy at the valence-band top of 2.50 eV at a charge of −1, though perhaps on another site. So a stable charge or a level may be missing or wrong here."]}, "run_times": {"this_property": ["Our DFT code, r²SCAN DFPT permittivity and Born charges with their ground state (12 atoms, 162 k-points, further k-points of its own for the field's response): 59 s on 16 vCPUs (AMD EPYC).", "Our DFT code, RPA@r²SCAN dielectric matrix at one q-point with its ground state (12 atoms, 3 k-points, 1,201 empty bands, 150 eV screening cutoff): 24 s on 16 vCPUs (Intel Xeon).", "Our DFT code, DD-RSH-CAM single point (12 atoms, 64 k-points): 3.2 min on 16 vCPUs (Intel Xeon).", "Our DFT code, DD-RSH-CAM's screened stand-in single point with band energies (12 atoms, 64 k-points, bands at 1 k-point): 3.1 min on 16 vCPUs (Intel Xeon).", "Our DFT code, r²SCAN single point, 2 runs (12 atoms): 18 s (36 k-points) and 40 s (162 k-points) on 4 vCPUs (AMD EPYC).", "Our DFT code, r²SCAN single point with band energies (12 atoms, 108 k-points, bands at 146 k-points): 13 s on 16 vCPUs (AMD EPYC).", "Our DFT code, r²SCAN single point with band energies (12 atoms, 108 k-points, bands at 5 k-points): 27 s on 4 vCPUs (AMD EPYC).", "Our DFT code, HSE06 single point with band energies (12 atoms, 64 k-points, bands at 1 k-point): 3.6 min on 16 vCPUs (Intel Xeon).", "Our DFT code, r²SCAN single point with band energies (12 atoms, 100 k-points, bands at 4 k-points): 12 s on 4 vCPUs (Intel Xeon).", "Our DFT code, r²SCAN DFPT Γ-point phonons, permittivity and Born charges with their ground state (12 atoms, 162 k-points, further k-points of its own for the field's response): 90 s on 16 vCPUs (Intel Xeon).", "pydefect, finite-size charge corrections, 9 runs: 2 to 3 s each on 4 vCPUs, summing to 21 s.", "Its runs, timed or not, include those on the perfect crystal, and the semilocal search for the defect's structures."]}}